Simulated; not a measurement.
{"formula": "Pd2BiSb", "space_group": "Pbcm", "property": "plasma frequency and Fermi velocity", "method": {"name": "r²SCAN", "program": "The DFT code and BoltzTraP2 26.3.1", "known_error": "In our tests on 28 metals, its plasma frequencies missed the measured ones by 13% in the median and were mostly too high, most of all in the magnets Fe and FeSn, at 1.7 and 2.6 times the measured."}, "notes": ["BoltzTraP2 interpolated the bands from 4940 irreducible k-points. The sums over the Fermi surface are at 300 K, without spin–orbit coupling. The plasma frequency is Drude's, unscreened. All electrons are taken to have one mean free path λ, which isn't calculated. Correlations that make electrons heavier are left out."], "structure": {"cell": {"a": 8.365, "b": 7.234, "c": 5.719}, "sites": [["Pd", "4c", 0.1089, 0.25, 0], ["Pd", "4c", 0.6426, 0.25, 0], ["Bi", "4d", 0.377, 0.0901, 0.25], ["Sb", "4d", 0.1253, 0.5755, 0.25]], "relaxed_in": "r²SCAN", "starting_structure": "a calculated one from the Alexandria database"}, "values": {"plasma_frequency_eV": 5.5, "rms_fermi_velocity_1e5_m_per_s": 7.53, "resistivity_times_mean_free_path_1e-16_ohm_m2": 12.9, "lowest_plasma_frequency_eV": 5.34, "highest_plasma_frequency_eV": 5.66, "resistivity_times_mean_free_path_along_best_axis_1e-16_ohm_m2": 12.4, "resistivity_times_mean_free_path_along_worst_axis_1e-16_ohm_m2": 13.6}, "ground_state": {"method": "r²SCAN", "program": "dft", "energy_above_hull_meV_per_atom": 0, "magnetic_order": "none"}, "notes_on_the_results": {"notes": ["The plasma frequency is 5.66 eV along b, 5.50 along a and 5.34 along c, with a root mean square of 5.50. On their own k-mesh, these sums have 0.44 states per eV and atom at the Fermi level.", "The resistivity times λ is 12.4 × 10⁻¹⁶ Ω m² along b, 12.8 along a and 13.6 along c, with a harmonic mean of 12.9."]}, "run_times": {"this_property": ["r²SCAN single point with band energies, 19 runs (16 atoms, 120 k-points): from 15 s (bands at 54 k-points) to 72 s (bands at 705 k-points) on 16 vCPUs, summing to 16 min.", "BoltzTraP2, band interpolation and Boltzmann transport, 5 runs (16 atoms): from 6 s (8 bands, 54 irreducible k-points) to 27 s (10 bands, 1,824 irreducible k-points) on 4 vCPUs (Intel Xeon), summing to 64 s.", "BoltzTraP2, band interpolation and Boltzmann transport (16 atoms, 10 bands, 4,940 irreducible k-points): 1.8 min on 32 vCPUs (AMD EPYC).", "Together these used 5.2 vCPU-hours."]}}